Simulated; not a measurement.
{"material": "GaN with Sr on 12.5% of the cation sites and Sn on 12.5% of the cation sites, stress-free", "series": ["GaN with 6 X on cation sites and 6 Sn on cation sites, in a cell of 48 formula units, stress-free: the element X changes", "GaN with 6 Sr on cation sites and 6 X on cation sites, in a cell of 48 formula units, stress-free: the element X changes", "GaN with n Sr on cation sites and n Sn on cation sites, in a cell of 48 formula units, stress-free: the number n changes"], "method": "Plane-wave PAW DFT in our DFT code, with static nuclei, in a neutral periodic cell of 48 formula units, Ga36Sr6Sn6N48. Structures were searched with the learned potential PET-MAD, which also proposed the steps, and relaxed on r²SCAN+rVV10's forces at the k-point (¼, ¼, ¼). Values in r²SCAN, PBEsol and LDA are each relaxed again in that functional, on its own lattice, and HSE06's are single points on the r²SCAN+rVV10 structures. Energies, gaps and charges are taken on four k-points that include Γ, after a search for lower electronic states, which also tries spin in the main method, and in the others if the gap is narrow. A gap is between the last filled and the first empty level there, a defect's included. The smooth cutoff is centred at 570 eV, or 510 eV in HSE06. The cell's size and c/a are free, and it keeps its hexagonal shape. The cations are in one fixed quasi-random arrangement. Coordinations are Hoppe's effective ones, with their weighted bond lengths. The dopants' and vacancies' sites aren't searched again in the reversed state, so it can differ in energy. Uniform reversal is a climbing elastic band on which the columns of atoms along c are held in step. The atoms are otherwise free. A barrier is its top over the starting state. That top wasn't tested for a second unstable direction, so a lower way may lie beside it. The polarisation is half the charge that a reversal moves along c, by Berry phases. Those phases, and the images' and the reversed state's energies, are at (¼, ¼, ¼). The steepest slope is the field along c at which the band's own path would run downhill throughout. Nothing is relaxed in a field, so it only estimates the intrinsic coercive field. Real films switch by nuclei and moving walls, at lower fields. The free path holds no atoms, and its barrier depends on the cell's size. It was searched with PET-MAD, on which its way between the saddles rests. The other methods have only the saddle that is highest in the main one.", "known_errors": ["The checks against measurements give mean differences, for r²SCAN+rVV10 unless another method is named. Our marks were set beforehand. A value's is in brackets, and changes between compositions or stresses have to be within 50% of their size, with 80% going the right way.", "The polarisation, against the remanent one of AlScN, AlBN, AlYN, AlGdN, GaScN and ZnMgO films: 7% off on 15 values (mark 10%); the changes are 37% off; 6 of 6 go the right way. This met our marks.", "The steepest slope of a uniform reversal's energy against its polarisation, in stress-free cells, against alloy films' coercive fields: 4.0 times as large on 9 values (mark 50%). This missed our marks. In clamped AlScN it's 6 times. Films switch by nuclei and moving walls.", "That slope's relative changes, against those of coercive fields: the changes are 39% off; 12 of 14 go the right way. This met our marks.", "Barriers have no measured values. Other dopants weren't checked, nor the effects of vacancies.", "VASP's r²SCAN+rVV10 differs by 1% on 6 barriers (of 228 meV per formula unit on average).", "In undoped crystals, on 24 barriers (of 409 meV per formula unit on average), the differences from the RPA are 3% for r²SCAN+rVV10, 4% for r²SCAN, 8% for PBEsol, 4% for LDA and 2% for HSE06.", "The free path is searched twice, the second time harder, and the lower sound one is kept. ", "Our DFT code warns that the Berry phases' mesh is coarse, but 2×2×4 k-points changed 7 polarisations by 0.2% at most.", "Another quasi-random arrangement of the dopants changed 12 uniform barriers by 4% on average, and 19 meV per formula unit at most."], "starting_state": {"r²SCAN+rVV10": {"a_A": 3.319, "c_A": 5.347, "c_over_a": 1.611, "mean_u": 0.38, "least_and_most_buckling_of_a_column_A": [0.26, 0.82], "volume_per_cation_site_A3": 25.5, "by_element": {"Ga": {"coordination": 3.9, "bond_A": 1.96, "bader_charge_e": 1.64}, "Sn": {"coordination": 4.0, "bond_A": 2.077, "bader_charge_e": 2.0}, "Sr": {"coordination": 4.1, "bond_A": 2.399, "bader_charge_e": 1.44}, "N": {"coordination": 3.6, "bond_A": 1.979, "bader_charge_e": -1.66}}}, "gap_eV": {"r²SCAN+rVV10": 0.49, "HSE06": 1.28}}, "uniform_reversal": {"by the layered hexagonal structure": {"motion": "Each buckled layer flattens, and buckles the other way.", "barrier_meV_per_formula_unit": {"r²SCAN+rVV10": 382.5, "r²SCAN": 389.0, "PBEsol": 357.9, "LDA": 370.0, "HSE06": 390.9}, "polarisation_uC_per_cm2": {"r²SCAN+rVV10": 120.8, "r²SCAN": 120.1, "PBEsol": 120.4, "LDA": 122.9}, "steepest_slope_as_a_field_there_and_back_MV_per_cm": {"r²SCAN+rVV10": [36.1, 33.6], "r²SCAN": [35.7, 33.7], "PBEsol": [34.3, 32.1], "LDA": [35.5, 33.1]}, "reversed_state's_energy_meV_per_formula_unit": {"r²SCAN+rVV10": -6.7, "r²SCAN": -5.8, "PBEsol": -5.1, "LDA": -6.2}, "r²SCAN+rVV10": {"anions'_mean_travel_against_the_cations_A": 1.285, "effective_charge_of_an_anion_over_that_travel_e": -2.99, "images": {"charge_switched_uC_per_cm2": [0.0, 3.7, 12.1, 27.7, 52.7, 83.5, 116.8, 152.5, 185.5, 211.6, 227.8, 236.8, 241.6], "energy_meV_per_formula_unit": [0.0, 14.6, 62.7, 144.8, 254.0, 347.9, 383.0, 344.4, 245.4, 137.2, 57.7, 9.3, -6.7], "largest_force_left_eV_per_A": 0.07}}, "top": {"r²SCAN+rVV10": {"a_A": 3.465, "c_A": 4.811, "c_over_a": 1.389, "mean_u": 0.4972, "least_and_most_buckling_of_a_column_A": [-0.01, 0.02], "volume_per_cation_site_A3": 25.01, "by_element": {"Ga": {"coordination": 3.6, "bond_A": 1.964, "bader_charge_e": 1.65}, "Sn": {"coordination": 4.6, "bond_A": 2.12, "bader_charge_e": 2.09}, "Sr": {"coordination": 4.6, "bond_A": 2.4, "bader_charge_e": 1.43}, "N": {"coordination": 3.3, "bond_A": 1.99, "bader_charge_e": -1.68}}}, "gap_eV": {"r²SCAN+rVV10": 0.65, "HSE06": 1.49}}}}, "lowest_free_path_found": {"search": "PET-MAD relaxed 10 paths, towards 1 reversed state. The one that was kept, by its r²SCAN+rVV10 top, began as the route by the layered hexagonal structure, taken by single columns. It has 19 high summits in PET-MAD, of which r²SCAN+rVV10 refined 1.", "barrier_meV_per_formula_unit": {"r²SCAN+rVV10": 79.3, "r²SCAN": 76.4, "PBEsol": 73.1, "LDA": 76.5, "HSE06": 75.8}, "r²SCAN+rVV10": {"barrier_eV_per_cell": 3.81, "barrier_over_the_lowest_uniform_one": 0.21, "columns_at_the_top": {"under a fifth of the way": 17, "on their way": 2, "over four fifths of the way": 5}}, "top": {"r²SCAN+rVV10": {"a_A": 3.337, "c_A": 5.354, "c_over_a": 1.605, "mean_u": 0.4329, "least_and_most_buckling_of_a_column_A": [-0.74, 0.83], "volume_per_cation_site_A3": 25.81, "by_element": {"Ga": {"coordination": 3.8, "bond_A": 1.957, "bader_charge_e": 1.64}, "Sn": {"coordination": 4.1, "bond_A": 2.09, "bader_charge_e": 1.99}, "Sr": {"coordination": 4.2, "bond_A": 2.41, "bader_charge_e": 1.44}, "N": {"coordination": 3.6, "bond_A": 1.981, "bader_charge_e": -1.66}}}, "gap_eV": {"r²SCAN+rVV10": 0.55, "HSE06": 1.4}}}, "changes": {"from": "GaN, stress-free", "the barrier to uniform reversal by the layered hexagonal structure, in meV per formula unit": {"r²SCAN+rVV10": -107.7, "r²SCAN": -106.4, "PBEsol": -110.2, "LDA": -117.0, "HSE06": -98.8, "methods_agree_on_the_sign": "yes"}, "the barrier on the lowest free path found, in meV per formula unit": {"r²SCAN+rVV10": -46.9, "r²SCAN": -43.6, "PBEsol": -45.4, "LDA": -50.1, "HSE06": -40.6, "methods_agree_on_the_sign": "yes"}, "the polarisation that reverses by the layered hexagonal structure, in μC/cm²": {"r²SCAN+rVV10": -13.4, "r²SCAN": -13.4, "PBEsol": -13.3, "LDA": -13.7, "methods_agree_on_the_sign": "yes"}}, "r²SCAN+rVV10_structure_at_the_top_by_the_layered_hexagonal_structure": {"cell_A": [[10.394, 0.0, 0.0], [0.0, 12.002, 0.0], [0.0, 0.0, 9.622]], "fractional_positions": {"Ga": "0.9975 0.0025 0.9751; 0.1530 0.2589 0.9799; 0.9981 0.1642 0.2312; 0.1583 0.4136 0.2217; 0.9966 0.9975 0.4639; 0.1557 0.2558 0.4632; 0.9907 0.1682 0.7099; 0.1412 0.4159 0.7173; 0.9983 0.5006 0.9738; 0.9970 0.6685 0.2290; 0.1642 0.9224 0.2211; 0.9913 0.5024 0.4674; 0.1511 0.7497 0.4733; 0.9874 0.6625 0.7143; 0.1558 0.9141 0.7206; 0.3289 0.1758 0.2220; 0.5007 0.4142 0.2248; 0.5037 0.2536 0.4731; 0.3236 0.4949 0.9645; 0.5103 0.7312 0.9699; 0.5059 0.9143 0.2276; 0.5230 0.7496 0.4727; 0.5157 0.9052 0.7191; 0.8426 0.2527 0.9695; 0.6679 0.1670 0.2310; 0.6756 0.9973 0.4675; 0.8315 0.2459 0.4716; 0.6749 0.1619 0.7149; 0.8407 0.4131 0.7195; 0.6759 0.5008 0.9629; 0.8382 0.7503 0.9621; 0.8381 0.9225 0.2214; 0.6766 0.5003 0.4795; 0.8394 0.7560 0.4749; 0.6917 0.6687 0.7169; 0.8429 0.9181 0.7143", "Sn": "0.1498 0.7508 0.9703; 0.5032 0.2625 0.9716; 0.3301 0.6626 0.2240; 0.3202 0.4930 0.4773; 0.8349 0.4111 0.2213; 0.6767 0.6662 0.2211", "Sr": "0.3421 0.0017 0.9710; 0.3376 0.0016 0.4715; 0.3144 0.1576 0.7202; 0.5047 0.4228 0.7179; 0.3326 0.6870 0.7159; 0.6735 0.0019 0.9705", "N": "0.9955 0.0046 0.2228; 0.1527 0.2515 0.2154; 0.0000 0.1629 0.4667; 0.1431 0.4155 0.4482; 0.0057 0.0077 0.7134; 0.1285 0.2648 0.7247; 0.9947 0.1665 0.9717; 0.1595 0.4242 0.9879; 0.9996 0.5067 0.2231; 0.1579 0.7470 0.1990; 0.9962 0.6633 0.4630; 0.1397 0.9012 0.4420; 0.9905 0.5034 0.7148; 0.1253 0.7598 0.7398; 0.9842 0.6561 0.9772; 0.1457 0.9163 0.9966; 0.3352 0.0049 0.2206; 0.5051 0.2523 0.2082; 0.3304 0.2071 0.4468; 0.5146 0.4205 0.4552; 0.3357 0.9427 0.7167; 0.5196 0.2318 0.7352; 0.3216 0.2016 0.9925; 0.4965 0.4373 0.9844; 0.3300 0.4877 0.2415; 0.5024 0.7425 0.2463; 0.3197 0.6724 0.4543; 0.5319 0.9032 0.4439; 0.2944 0.4904 0.6981; 0.5439 0.7501 0.6936; 0.3362 0.6556 0.9872; 0.5086 0.8775 0.9979; 0.6774 0.0026 0.2345; 0.8359 0.2426 0.2422; 0.6624 0.1674 0.4576; 0.8320 0.4160 0.4581; 0.6738 0.9996 0.7015; 0.8301 0.2518 0.6968; 0.6805 0.1962 0.9851; 0.8419 0.4142 0.9809; 0.6641 0.4941 0.2021; 0.8437 0.7606 0.2298; 0.6842 0.6582 0.4505; 0.8383 0.9175 0.4847; 0.7027 0.5139 0.7357; 0.8403 0.7534 0.7046; 0.6793 0.6623 0.9855; 0.8604 0.9020 0.9478"}}, "run_times": ["one route's r²SCAN+rVV10 relaxations and elastic bands in our DFT code, with starts and steps from PET-MAD (96 atoms): 712 s on 8 vCPUs (AMD EPYC 9755).", "a search for paths with PET-MAD, and its r²SCAN+rVV10 saddles in our DFT code, 2 runs (96 atoms): 2,883 to 7,708 s each on 16 vCPUs (AMD EPYC 9755).", "r²SCAN+rVV10 single points in our DFT code, with a search for lower electronic states and Bader charges (96 atoms): 1,203 s on 8 vCPUs (AMD EPYC 9755).", "the phases, bands and saddle relaxed again in r²SCAN, in our DFT code, with steps from PET-MAD (96 atoms): 859 s on 8 vCPUs (AMD EPYC 9755).", "r²SCAN single points in our DFT code, with a search for lower electronic states (96 atoms): 1,198 s on 8 vCPUs (AMD EPYC 9755).", "the phases, bands and saddle relaxed again in PBEsol, in our DFT code, with steps from PET-MAD (96 atoms): 529 s on 8 vCPUs (AMD EPYC 9755).", "PBEsol single points in our DFT code, with a search for lower electronic states (96 atoms): 672 s on 8 vCPUs (AMD EPYC 9755).", "the phases, bands and saddle relaxed again in LDA, in our DFT code, with steps from PET-MAD (96 atoms): 726 s on 8 vCPUs (AMD EPYC 9755).", "LDA single points in our DFT code, with a search for lower electronic states (96 atoms): 598 s on 8 vCPUs (AMD EPYC 9755).", "HSE06 single points in our DFT code, with a search for lower electronic states (96 atoms): 132 s on one H100.", "r²SCAN+rVV10 single points in our DFT code, with a search for lower electronic states and Berry phases (96 atoms): 324 s on 8 vCPUs (AMD EPYC 9755).", "r²SCAN single points in our DFT code, with a search for lower electronic states and Berry phases (96 atoms): 358 s on 8 vCPUs (AMD EPYC 9755).", "PBEsol single points in our DFT code, with a search for lower electronic states and Berry phases (96 atoms): 251 s on 8 vCPUs (AMD EPYC 9755).", "LDA single points in our DFT code, with a search for lower electronic states and Berry phases (96 atoms): 180 s on 8 vCPUs (AMD EPYC 9755)."]}